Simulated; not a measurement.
{"formula": "K2PuW3O12", "space_group": "R-3m", "property": "relaxed structure and formation energy", "method": {"name": "r²SCAN", "program": "dft", "known_error": "On compounds of Pa to Cm in our tests, with or without rVV10, it missed over 50 measured formation enthalpies by 0.07 to 0.08 eV per atom and 147 volumes by 2.2% on average."}, "notes": ["A learned potential took the relaxation's first steps, and DFT finished it. No distortion of lower symmetry was looked for, except any that an order of spins or orbitals brings, so the crystal may be unstable against one.", "The values with spin–orbit coupling rest on a further run, with no atom moved and the spins started along c. All the others leave it out. With Pa to Cm we haven't tested the coupling's effect on the formation energy against measurement, and it can differ much between functionals and between programs.", "The hull is built from a list of measured and predicted phases of these elements, in the same method. Most of those were relaxed by a learned potential and then loosely by DFT, which in a few left the potential's cell as it was.", "In our tests the cohesive energies of 22 transition metals missed by 0.4 eV per atom on average, and a compound carries its elements' errors in proportion.", "In our tests the cohesive energies of Th to Cm missed by up to 1 eV per atom.", "The density takes Pu's mass number as 244.", "A label such as O1 counts that element's sites, in the structure's order.", "The formation energy is relative to bcc K, distorted δ-Pu (not its usual form, antiferromagnetic in r²SCAN, unlike the real metal), bcc W and O₂ molecules.", "Our list of phases has no other structure of this formula, so none was compared.", "A partly filled 5f shell has several states in r²SCAN, and a calculation can end in one that is up to 0.1 eV per atom above the lowest, with another gap and another ranking of the magnetic orders.", "The moments on plutonium are the spins alone, without the orbital moment, which opposes the spin and is usually as large or larger. The real moments on plutonium, and their order, may be quite different, or they may vanish.", "Plutonium has no stable isotope, so this crystal is radioactive.", "Its gap is called direct or indirect in the zone of the magnetic cell, which is twice as large as the crystal's primitive cell and folds its bands. r²SCAN puts the filled 5f levels of plutonium too high and the empty ones too low, so the real gap may be much wider than r²SCAN's, as it was by 1.5 to 2 eV in our tests of three dioxides.", "With spin–orbit coupling a gap in r²SCAN is usually too narrow, so it needn't be nearer the real one than the gap without.", "r²SCAN can choose the wrong magnetic order, or give one to a crystal that really has none."], "caution": "Some of these results are doubtful; see the notes after them.", "structure": {"cell": {"a": 7.376, "c": 18.588}, "sites": [["K", "6c", 0, 0, 0.3431], ["Pu", "3a", 0, 0, 0], ["W", "9d", 0.5, 0, 0.5], ["O", "18h", 0.1205, 0.8795, 0.1787], ["O", "18h", 0.1437, 0.8563, 0.9337]], "relaxed_in": "r²SCAN", "before_relaxation": {"source": "a calculated one from the Alexandria database", "space_group": "R-3m", "cell": {"a": 7.477, "c": 18.848}, "sites": [["K", "6c", 0, 0, 0.3425], ["Pu", "3a", 0, 0, 0], ["W", "9d", 0.5, 0, 0.5], ["O", "18h", 0.1217, 0.8783, 0.1808], ["O", "18h", 0.1404, 0.8596, 0.934]]}}, "values": {"formation_energy_eV_per_atom": -2.496, "energy_above_hull_meV_per_atom": 83, "cohesive_energy_eV_per_atom": 5.99, "band_gap_eV": 0.96, "gap_is_direct": false, "least_direct_gap_eV": 1.23, "density_g_per_cm3": 6.06, "volume_Å3_per_atom": 16.22, "magnetic_order": "antiferromagnetic", "kind_of_order_is_decided_in_this_method": true, "net_moment_μB_per_formula_unit": 0.0, "formation_energy_with_spin_orbit_eV_per_atom": -2.496, "band_gap_with_spin_orbit_eV": 0.74, "dimensions_of_bonding": 3, "is_polar": false, "nearest_neighbours_Å": {"W–O": 1.89, "Pu–O": 2.21, "K–O": 2.81}, "neighbours": {"K": "3 O at 2.81 Å [KO₃, with angles of 97°; 3 more O at 3.42 Å]", "Pu": "6 O at 2.21 Å [PuO₆ octahedron]", "W": "6 O (2 at 1.89 and 4 at 1.92 Å) [WO₆ octahedron]", "O1": "2 W at 1.92 Å (148° apart)", "O2": "1 W at 1.89 Å, 1 Pu at 2.21 Å and 1 K at 2.81 Å"}, "shortest_distances_of_other_pairs_Å": {"W–W": 3.69, "Pu–W": 3.76, "K–W": 3.91}, "lowest_mixture_of_other_formulas": [{"formula": "K2W4O13", "space_group": "P1", "share_of_atoms": 0.528, "formation_energy_eV_per_atom": -2.369, "structure_is_from": "the Materials Project"}, {"formula": "K2W2O7", "space_group": "P2_1/c", "share_of_atoms": 0.306, "formation_energy_eV_per_atom": -2.396, "structure_is_from": "the Materials Project"}, {"formula": "PuO2", "space_group": "Fm-3m", "share_of_atoms": 0.167, "formation_energy_eV_per_atom": -3.581, "structure_is_from": "the Materials Project"}], "energy_above_that_mixture_meV_per_atom": 83}, "notes_on_the_results": {"notes": ["Through its 6 O, Pu shares corners with 6 W. Through its 6 O, W shares corners with 2 Pu and 4 W (W–O–W 148°). That count leaves out K.", "In its magnetic order, a distortion strains the crystal by up to 1.0% and shifts atoms by up to 0.09 Å, which is averaged out in the structure that is given.", "Its band edges weren't searched for again with spin–orbit coupling, so its gap with that may be too wide."]}, "run_times": {"relaxation_and_ground_state": ["The learned potential PET-OMat, first guess at the structure, which DFT may not use (18 atoms): 9 s on 4 vCPUs (AMD EPYC).", "r²SCAN single point, 2 runs (18 atoms, spin-polarised): 35 s (3×3×3 k-mesh) and 48 s (4×4×4 k-mesh, light settings) on 4 vCPUs (Intel Xeon).", "r²SCAN single point, 8 runs (spin-polarised): from 11 s (18 atoms, 5×5×5 k-mesh) to 2.7 min (36 atoms, 64 k-points) on 16 vCPUs, summing to 7.8 min.", "r²SCAN relaxation, 2 runs (spin-polarised): 82 s (18 atoms, 4×4×4 k-mesh, 8 steps) and 5.0 min (36 atoms, 32 k-points, 7 steps) on 16 vCPUs (Intel Xeon).", "r²SCAN single point with band energies, 3 runs (36 atoms, spin-polarised): from 22 s (24 k-points, bands at 10 k-points) to 2.3 min (64 k-points, bands at 79 k-points) on 16 vCPUs, summing to 4.4 min.", "r²SCAN+SOC single point with band energies (36 atoms, 24 k-points, bands at 10 k-points): 13 min on 16 vCPUs (AMD EPYC).", "Together these used 8.5 vCPU-hours."]}}